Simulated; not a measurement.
{"formula": "NiSO3·6H2O", "space_group": "R3", "property": "band gap and magnetic moments under pressure", "method": {"name": "r²SCAN+U+rVV10 (U = 2.4 eV on Ni), from cells of slightly less and more volume with the shape and atoms relaxed, at 0 K", "program": "dft", "known_error": "In our tests of r²SCAN on nine mostly stiff crystals without moments, the gap's dE/d ln V was on average 1.0 eV from the measured one and its dE/dP 7 meV per GPa, though a soft crystal's error per GPa can be many times that, and those tests say nothing of a magnet's slopes."}, "notes": ["Its molecules, chains or layers are only weakly bound to one another, so the modulus, and any slope per GPa, is rough.", "The remaining notes are on the crystal's structure and ground state.", "In our tests on oxides of divalent Mn or Ni, the gap in r²SCAN with a U was mostly too narrow, by up to 1.8 eV.", "r²SCAN+U+rVV10 can choose the wrong magnetic order, or give one to a crystal that really has none."], "caution": "The crystal's structure or ground state is in some doubt; see the notes after the results.", "values": {"gap_slope_with_pressure_meV_per_GPa": 171, "gap_slope_with_log_volume_eV": -6.07, "least_direct_gap_slope_with_log_volume_eV": -6.06, "log_moment_slope_with_log_volume": -0.01, "hydrostatic_bulk_modulus_GPa": 35.5}, "structure": {"cell": {"a": 8.67, "c": 9.063}, "sites": [["Ni", "3a", 0, 0, 0.0043], ["H", "9b", 0.0152, 0.5972, 0.7837], ["H", "9b", 0.0262, 0.8435, 0.2471], ["H", "9b", 0.0399, 0.4832, 0.5073], ["H", "9b", 0.134, 0.3665, 0.5042], ["S", "3a", 0, 0, 0.4996], ["O", "9b", 0.0008, 0.2023, 0.8882], ["O", "9b", 0.0525, 0.8715, 0.4276], ["O", "9b", 0.1431, 0.6701, 0.8088]], "relaxed_in": "r²SCAN+U+rVV10 (U = 2.4 eV on Ni)", "starting_structure": "a calculated one from the Open Quantum Materials Database"}, "ground_state": {"method": "r²SCAN+U+rVV10", "program": "dft", "energy_above_hull_meV_per_atom": 28, "band_gap_eV": 4.46, "magnetic_order": "ferromagnetic", "kind_of_order_is_decided_in_this_method": false}, "notes_on_the_results": {"notes": ["With 2% less and more volume (steps of 0.02 in ln V), and the shape and atoms relaxed, in the same magnetic order, the pressure changes by +0.72 and −0.70 GPa, which is a bulk modulus of 35.5 GPa. Each 1% of volume changes a by 0.06% and c by 0.87%.", "The r²SCAN+U+rVV10 gap changes by +116 meV when squeezed and by −127 meV when stretched, so dE/d ln V is −6.07 eV and dE/dP is 171.0 meV per GPa.", "The least direct gap changes by +116 meV when squeezed and by −126 meV when stretched, so its dE/d ln V is −6.06 eV and its dE/dP is 170.9 meV per GPa.", "The integral of the spin density's size, which is 0.09 μB per atom, changes by +0.01% when squeezed and by −0.01% when stretched, so d ln m/d ln V is −0.01. The net moment doesn't change.", "The remaining notes are on the crystal's structure and ground state.", "The magnetic order is undecided, since the lowest states are too close to rank with confidence."]}, "run_times": {"this_property": ["r²SCAN+U+rVV10 relaxation in a fixed cell, 7 runs (23 atoms, 196 k-points, spin-polarised): from 14 s (1 step) to 69 s (6 steps) on 16 vCPUs, summing to 4.4 min.", "r²SCAN+U+rVV10 single point with band energies, 3 runs (23 atoms, 196 k-points, bands at 48 k-points, spin-polarised): 14 to 20 s each on 16 vCPUs, summing to 54 s.", "Together these used 85 vCPU-minutes."]}}